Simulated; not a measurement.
{"formula": "Mn2GeC", "space_group": "P6_3/mmc", "property": "altermagnetism and spin splitting", "method": {"name": "r²SCAN", "program": "dft", "known_error": "Its classing of a given order agreed with a second analysis for all 137 antiferromagnets in our tests, so it is as sure as the calculated order and structure."}, "notes": ["In the calculated order, spins are opposed in all of the Mn–Mn pairs at 2.68 Å and in none at 2.96 Å. The real crystal's pattern can be another.", "The remaining notes are on the crystal's structure and ground state.", "r²SCAN can give a metal moments that are too large, or that the real one lacks, and can choose the wrong order."], "structure": {"cell": {"a": 2.958, "c": 11.844}, "sites": [["Mn", "4f", "1/3", "2/3", 0.5872], ["Ge", "2c", "1/3", "2/3", 0.25], ["C", "2a", 0, 0, 0]], "relaxed_in": "r²SCAN", "starting_structure": "a calculated one, made by putting other elements into a structure from the Materials Project or the Crystallography Open Database and relaxing it with the learned potential PET-OMat"}, "values": {"is_altermagnet": false, "largest_spin_moment_within_a_sphere_μB": 2.1, "best_other_order_less_best_altermagnet_meV_per_magnetic_atom": -75}, "ground_state": {"method": "r²SCAN", "program": "dft", "energy_above_hull_meV_per_atom": 69, "magnetic_order": "antiferromagnetic"}, "notes_on_the_results": {"notes": ["It isn't an altermagnet, since an inversion takes one spin's atoms to the other's, which makes the two spins' bands the same at every k-point. Of the orders that were searched, the best altermagnet lies 75 meV per Mn higher. That compares the best order of each sort on the structure and k-points of the search's rougher runs, and so leaves out what each gains by relaxing."]}}